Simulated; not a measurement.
{"property": "migration barrier of a dopant or an impurity", "host": "CoSi2", "host_structure": "fluorite-type", "guest": "Mn", "defect": "Mn on a site of Co, paired with a vacancy of Co", "definition": "The highest point of the lowest path that was found on which the guest can travel without end in at least one direction, counted from the defect's lowest form (a form is a relaxed local minimum). As for diffusion in equilibrium, the path needn't pass through that form, though a guest that starts there has to get out of it first. Only paths on which the vacancy stays within 5.2 Å of the guest's site count, so the path has any way that the vacancy needs round the guest as well as their exchange. At most one host atom may be on a site of another element, and it has to stay near the guest. It leaves out the energy to form the vacancy.", "method": "Plane-wave PAW DFT in our DFT code, on the host's r²SCAN lattice, with the supercell fixed and all atoms free. Forms were relaxed from many starts and joined by climbing-image elastic bands, in r²SCAN at 420 eV, in 96 sites with 2×2×2 k-points. In all it took 43 relaxations and 60 bands in r²SCAN. r²SCAN's barrier is from single points on the deciding structures, at 520 eV with 5×5×5 k-points. The moments were free, from one start in which none was reversed. There is no zero-point, thermal, spin–orbit or added dispersion term.", "known_errors": "r²SCAN missed 10 measured activation energies of solutes in Cu and Al by 0.23 eV on average (at worst 0.56 too low). No other host was checked. The search can miss a lower form or path. A second one, with other random starts and twice the effort, moved 3 of 97 barriers by over 0.1 eV. VASP, on the same structures, came within 0.02 eV of 18 r²SCAN barriers of closed-shell defects in hosts with a gap, on average, and 0.11 at worst.", "doubts": ["Some of these results are doubtful; see the notes after them."], "migration_barrier_eV": {"r2SCAN": 2.48}, "r2SCAN_barrier_is_for_travel": "at least along [0 1 1], by a path that became the lowest only with the final single points", "directions": {"about": "These are r²SCAN's as relaxed, and those by extent count from form A. Directions and planes are in the conventional cell, and stand for their equivalents, which together may span more dimensions than one path does. All but the lowest had a lighter search, and so are upper bounds.", "r2SCAN_barriers_by_extent_of_travel_eV": {"in all three dimensions": 2.5}}, "path": {"about": "Structures and energies here are r²SCAN's as relaxed, before the final single points, and energies count from form A. A letter stands for all of a form's copies by symmetry, and a hop may be taken either way. Up to five of the lowest forms are listed, with those on the path. Other atoms than those named may lie well off their sites.", "forms": {"A": {"r2SCAN_energy_eV": 0.0, "is": "Mn between the sites, which leaves two sites empty, 3.8 Å apart. Nearest to the guest are 8 Si at 2.31 to 2.45 Å and 5 Co at 2.62 to 2.68 Å."}, "B": {"r2SCAN_energy_eV": 0.2, "is": "Mn between the sites, which leaves two sites empty, 3.8 Å apart. Nearest to the guest are 8 Si at 2.25 to 2.49 Å and at least 4 Co at 2.64 to 2.66 Å."}, "C": {"r2SCAN_energy_eV": 0.29, "is": "Mn on a site of Co, with a site of Co empty 3.8 Å from its own. Nearest to the guest are 8 Si at 2.34 to 2.40 Å."}, "D": {"r2SCAN_energy_eV": 0.9, "is": "Mn 0.3 Å from a site of Si, with a site of Co empty 2.3 Å from its own, and a host atom on another element's site. Nearest to the guest are 4 Si at 2.44 to 2.54 Å, 2 Co at 2.44 Å and 3 Si at 2.79 to 2.92 Å."}, "E": {"r2SCAN_energy_eV": 1.1, "is": "Mn on a site of Co, with a site of Co empty 3.8 Å from its own. Nearest to the guest are 8 Si at 2.31 to 2.42 Å and 1 Co at 2.63 Å."}, "F": {"r2SCAN_energy_eV": 1.44, "is": "Mn on a site of Co, with a site of Co empty 3.8 Å from its own. Nearest to the guest are 8 Si at 2.31 to 2.42 Å and 1 Co at 2.61 Å."}}, "hops": [{"hop": 1, "between": ["C", "A"], "largest_moves": "Mn by 2.6 Å", "r2SCAN_energies_along_it_eV": [0.29, 0.35, 0.53, 0.96, 1.23, 0.98, 0.32, 0.0]}, {"hop": 2, "between": ["C", "F"], "largest_moves": "Co by 2.6 Å", "r2SCAN_energies_along_it_eV": [0.29, 0.44, 1.15, 2.16, 2.59, 2.24, 1.59, 1.44], "is_the_highest": true, "its_moments_or_occupations_change_on_the_way": true}, {"hop": 3, "between": ["B", "C"], "largest_moves": "Mn by 2.5 Å", "r2SCAN_energies_along_it_eV": [0.2, 0.51, 1.39, 1.8, 1.34, 0.73, 0.38, 0.29]}], "a_sequence_of_hops_that_repeats": [1, 2, 2, 3, 3, 1], "at_the_highest_saddle": "Nearest to the guest are 8 Si at 2.31 to 2.42 Å and 1 Co at 2.74 Å."}, "r2SCAN_as_relaxed_by_sites_in_the_supercell_eV": {"96": 2.5}, "structures": {"about": "The cells are the host's r²SCAN ones. The atoms are those within 4.5 Å of the guest, in Å from it, as r²SCAN relaxed them. The saddle needn't lie beside the lowest form.", "space_group": "Fm-3m (225)", "conventional_cell_ang": [[5.315, 0.0, 0.0], [0.0, 5.315, 0.0], [0.0, 0.0, 5.315]], "supercell_ang": [[0.0, -10.63, 0.0], [-10.63, 0.0, 0.0], [0.0, 0.0, -10.63]], "lowest_form": ["Mn 0.00 0.00 0.00", "Si 1.40 1.24 1.37", "Si -1.37 1.24 -1.40", "Si 1.39 1.21 -1.39", "Si -1.39 1.38 1.39", "Si -1.38 -1.46 1.38", "Si 1.37 -1.46 1.40", "Si -1.40 -1.46 -1.37", "Si 1.39 -1.48 -1.39", "Co -0.04 -0.04 2.62", "Co -2.62 -0.04 0.04", "Co 2.64 -0.12 0.00", "Co 0.00 -0.12 -2.64", "Co -0.01 -2.68 0.01", "Si -1.31 3.77 1.31", "Si 1.31 3.91 -1.31", "Si -1.30 3.90 -1.34", "Si 1.34 3.90 1.29", "Si 3.99 1.21 1.32", "Si -1.32 1.21 -3.99", "Si 4.01 1.23 -1.32", "Si 1.32 1.23 -4.01", "Si -4.00 1.24 1.34", "Si -1.34 1.24 4.00", "Si 1.34 1.23 4.00", "Si -4.00 1.23 -1.34", "Si 1.31 -1.41 3.98", "Si -3.98 -1.41 -1.31", "Si -3.99 -1.43 1.32", "Si -1.33 -1.43 3.99", "Si 4.00 -1.43 -1.33", "Si 1.33 -1.43 -4.00", "Si 4.00 -1.43 1.34", "Si -1.34 -1.43 -4.00", "Si -1.32 -4.06 1.32", "Si 1.33 -4.06 -1.33", "Si 1.31 -4.08 1.34", "Si -1.34 -4.08 -1.31"], "highest_saddle": ["Mn 0.00 0.00 0.00", "Si -1.58 1.19 -1.19", "Si 1.63 0.98 -1.32", "Si -1.34 1.21 1.45", "Si 1.41 1.19 1.45", "Si -1.30 -1.50 -1.30", "Si -1.27 -1.49 1.39", "Si 1.37 -1.46 1.36", "Si 1.40 -1.50 -1.29", "Co 0.14 2.51 -1.08", "Co 2.63 2.51 0.01", "Co -2.62 -0.13 -2.63", "Co 0.02 2.51 2.75", "Co -2.60 -0.15 2.72", "Co -2.58 -2.82 0.04", "Co 0.05 -2.81 -2.61", "Co 2.72 -0.14 2.73", "Co 2.78 -0.20 -2.68", "Co 2.70 -2.82 0.05", "Co 0.07 -2.82 2.70", "Si -1.30 3.82 1.44", "Si -3.91 1.16 1.38", "Si -1.30 1.15 -3.95", "Si 1.39 3.83 1.44", "Si -3.98 1.17 -1.29", "Si 1.45 1.15 -3.94", "Si -1.51 3.90 -1.22", "Si -3.93 -1.50 -1.29", "Si 4.02 1.18 1.37", "Si -1.29 -1.50 -3.94", "Si -3.92 -1.49 1.38", "Si -1.28 1.15 4.07", "Si 4.07 1.17 -1.29", "Si 1.39 1.18 4.05", "Si 1.41 -1.52 -3.96", "Si -1.25 -1.47 4.05"]}, "notes_on_the_results": {"doubts": ["The search reached its limit of time before it had tried every likely hop, so a lower path is likelier than usual."]}, "warnings_in_any_run_including_those_set_aside": {"cutoff_below_recommended": "The cutoff of 420 eV is below the recommended 500 eV.", "neb_electronic_states": "The barrier may be based on energies from two different electronic states.", "neb_end_point": "The last end point is at least 0.979 eV higher than another geometry on the same side of the energy maximum, so the barrier from this end point is underestimated.", "changed_spin": "The magnetic moment of an atom or the cell changed by 0.7 Bohr magnetons between two SCF runs.", "lost_moment": "An atom or the cell lost its initial magnetic moment."}, "run_times": ["a stretch of the search, which is many r²SCAN relaxations and elastic bands, in our DFT code, 11 runs (95 atoms): 2,397 to 7,386 s each on 16 vCPUs (AMD EPYC).", "r²SCAN single point, at the higher cutoff and on the finer mesh, in our DFT code, 6 runs (95 atoms): 535 to 950 s each on 16 vCPUs (AMD EPYC).", "r²SCAN single point, at the higher cutoff and on the finer mesh, in our DFT code, 6 runs (95 atoms): 372 to 652 s each on 32 vCPUs (AMD EPYC)."]}